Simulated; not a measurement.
{"formula": "Ca3Au9Zn2", "space_group": "Immm", "property": "Bader charges", "method": {"name": "r²SCAN, with Bader's analysis of the density", "program": "our DFT code", "known_error": "In our tests on over 100 crystals, our DFT code's and VASP's mean charges of an element differed by 0.01 e in the median, and by about 0.3 e at most, in perchlorates, where our DFT code's match a calculation with all the electrons."}, "notes": ["Sites are numbered by element in the order of the structure's list, and are given only where an element's atoms differ by 0.05 e or more.", "A Bader charge is not an oxidation state: in a salt it's usually smaller, and in an alloy it also counts how the atoms share the space.", "Our own script averages the atoms' charges, and gives any maximum of the density on a bond between two like atoms of a non-metal or metalloid to those atoms.", "Electrons between the atoms, as in an electride, count as an atom's unless the density has a maximum there.", "The values leave out spin–orbit coupling."], "values": {"mean_charges_e": {"Ca": 1.49, "Au": -0.61, "Zn": 0.51}, "charges_of_unlike_sites_e": {"Au1": -0.53, "Au2": -0.57, "Au3": -0.67}, "mean_basin_volumes_Å3": {"Ca": 13.8, "Au": 24.4, "Zn": 13.6}}, "structure": {"cell": {"a": 4.206, "b": 10.569, "c": 12.974}, "sites": [["Ca", "2a", 0, 0, 0], ["Ca", "4i", 0, 0, 0.3032], ["Au", "2d", 0.5, 0, 0.5], ["Au", "8l", 0, 0.2933, 0.1276], ["Au", "8l", 0, 0.3724, 0.3405], ["Zn", "4h", 0, 0.2145, 0.5]], "relaxed_in": "r²SCAN", "starting_structure": "a calculated one from the Alexandria database"}, "ground_state": {"method": "r²SCAN", "program": "our DFT code", "energy_above_hull_meV_per_atom": 39, "magnetic_order": "none"}, "run_times": {"this_property": ["Our DFT code, r²SCAN single point with Bader charges (14 atoms, 288 k-points): 14 s on 16 vCPUs (AMD EPYC)."]}}